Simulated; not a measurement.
{"formula": "Zr2NiSi", "space_group": "Amm2", "property": "optical response and colour of a metal", "method": {"name": "r²SCAN", "program": "dft", "known_error": "In our tests on 21 metals, its reflectance near 633 nm missed the measured one by 4 percentage points in the median, but by 19 to 28 in copper, TiN and AuAl₂, and in an earlier test by 38 in VN."}, "notes": ["The spectrum is that of independent particles, without local fields or spin–orbit coupling. The free electrons' damping isn't calculated, but taken as 0.1 eV. The transitions between bands are smeared by 0.1 eV, and their lifetimes, which would smooth peaks and dips, are left out.", "A reflectance is a flat surface's at normal incidence, and the colour is that of its mirror reflection in daylight. They and ε are means over polarisations. The film is free-standing and has that mean ε, and the sunlight is AM1.5G. The sphere is far smaller than the wavelength, and a value for a range is a mean over photon energy.", "These are the figures of the magnetic order that is given, and can change much with that order. The plasma energy and colour can be far off if the moments are false.", "The lowest plasmon is taken as the first energy at which ε₁ rises through zero with an ε₂ under 2, or under 5 if that zero is sharp. The strongest peak of energy loss can lie far higher. Over 8 eV ε₁ often grazes zero, so the plasmon can be many eV wide, and another zero could have counted. Its energy hasn't been tested against measurement."], "caution": "The crystal's structure or ground state is in some doubt; see the notes after the results.", "values": {"unscreened_plasma_energy_of_free_electrons_eV": 3.48, "least_unscreened_plasma_energy_over_polarisations_eV": 2.86, "polarisation_of_plasmon_and_onset": "along a", "lowest_plasmon_eV": 16.87, "interband_onset_eV": null, "reflectance_percent": {"450 nm": 44, "550 nm": 51, "633 nm": 58, "650 nm": 58}, "permittivity_at_633_nm": {"ε1": -3.5, "ε2": 22}, "interband_ε2": {"0.5 eV": 38, "0.75 eV": 41, "1 eV": 36, "1.25 eV": 32, "1.5 eV": 28, "2 eV": 20, "3 eV": 12, "5 eV": 9.5}, "plasmonic_quality_−ε1/ε2_at_633_nm": 0.16, "colour_CIELAB": {"L*": 77, "a*": 4, "b*": 8, "C*": 9}, "sunlight_absorbed_by_an_opaque_piece_percent": 44, "daylight_through_a_10_nm_film_percent": 29, "width_of_hyperbolic_range_eV": 0.0, "absorption_of_a_small_sphere_in_water_um2_per_um3": {"400 to 700 nm": 18, "700 to 1350 nm": 4.8}, "mean_interband_ε2_from_800_to_2500_nm": 35}, "structure": {"cell": {"a": 3.759, "b": 3.72, "c": 9.984}, "sites": [["Zr", "2a", 0, 0, 0], ["Zr", "2b", 0.5, 0, 0.2902], ["Ni", "2a", 0, 0, 0.7185], ["Si", "2b", 0.5, 0, 0.5743]], "relaxed_in": "r²SCAN", "starting_structure": "a calculated one from the Alexandria database"}, "ground_state": {"method": "r²SCAN", "program": "dft", "energy_above_hull_meV_per_atom": 57, "magnetic_order": "ferromagnetic", "kind_of_order_is_decided_in_this_method": false}, "notes_on_the_results": {"notes": ["The free electrons' plasma energy is 3.48 eV (4.0 along a, 3.4 along b and 2.9 along c). The plasmon is given for light polarised along a, where the crystal conducts best. That polarisation's ε₁ first rises through zero at 1.33 eV, but with an ε₂ of 28 that is too damped to count as a plasmon. The lowest zero that is sharp, or has little loss, is the plasmon at 16.87 eV.", "For light polarised along a, the ε₂ of the transitions between bands is already over 1 at 0.3 eV, the lowest energy that is looked at, so no onset is given. A clear window, in which it stays under 1 just above the plasmon, is looked for only where the plasmon lies under 5 eV.", "At 633 nm, depending on the polarisation, it reflects 60% along a, 59% along b and 55% along c, a contrast of 4 points by the unrounded values.", "The absorption of a small sphere of it in water has no strong, clear peak between 0.5 and 5 eV, but rises to 50 μm² per μm³ by 5 eV. The sphere's plasmon needs ε₁ near −3.5 and a small ε₂.", "From 0.46 eV to 1.87 eV, ε₁ is negative for one polarisation and positive for another, and that is the widest of several such stretches. But to count as hyperbolic it has to be larger in size than ε₂ in both, and no such range is 0.05 eV wide. Within that stretch it comes nearest at 1.12 eV, where ε is −5.1 + 32i along a, 9.9 + 32i along b and 6.0 + 39i along c.", "The remaining notes are on the crystal's structure and ground state.", "Another structure of this formula, one from Alexandria in space group P2_1/m, lies 10 meV per atom below the crystal.", "The magnetic order is undecided, since the lowest states are too close to rank with confidence. DFT often gives a metal weak moments that the real one lacks, so this one's may not be real."]}, "run_times": {"this_property": ["r²SCAN single point with independent-particle optics (4 atoms, 3,240 k-points, 1,620-point k-mesh for the optics, 62 bands, k·p interpolation between the k-points, spin-polarised): 30 s on 16 vCPUs (AMD EPYC)."]}}